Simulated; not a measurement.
{"formula": "BaPt2As2", "space_group": "I4/mmm", "property": "relaxed structure and formation energy", "method": {"name": "r²SCAN", "program": "our DFT code", "known_error": "On compounds other than oxides and halides in our tests, it missed measured formation enthalpies by 0.06 eV per atom and volumes by 1.6% on average. Its competing phases and elements may have used any of our builds. Put on one zero, their energies agreed within 0.13 meV per atom in nine of ten, but about one magnetic run in fifty ended in another state."}, "notes": ["A learned potential took the relaxation's first steps, and DFT finished it. No distortion of lower symmetry was looked for, except any that an order of spins or orbitals brings, so the crystal may be unstable against one.", "The values with spin–orbit coupling rest on a further run, with no atom moved. All the others leave it out. In our tests on six compounds, our DFT code and VASP differed by 0.01 eV per atom on average in the coupling's effect on the formation energy.", "The hull is built from a list of measured and predicted phases of these elements, in the same method. Most of those were relaxed by a learned potential and then loosely by DFT, which in a few left the potential's cell as it was.", "In our tests the cohesive energies of 22 transition metals missed by 0.4 eV per atom on average, and a compound carries its elements' errors in proportion.", "The states at the Fermi level are averaged over about 0.1 eV.", "The formation energy is relative to bcc Ba, fcc Pt and black As (not its usual form)."], "values": {"formation_energy_eV_per_atom": -0.836, "energy_above_hull_meV_per_atom": 79, "cohesive_energy_eV_per_atom": 4.66, "band_gap_eV": 0.0, "states_at_fermi_level_per_eV_per_atom": 0.44, "unenhanced_sommerfeld_coefficient_mJ_per_K2_per_mol_of_atoms": 1.04, "density_g_per_cm3": 10.28, "volume_Å3_per_atom": 21.88, "magnetic_order": "none", "formation_energy_with_spin_orbit_eV_per_atom": -0.814, "band_gap_with_spin_orbit_eV": 0.0, "states_at_fermi_level_with_spin_orbit_per_eV_per_atom": 0.47, "dimensions_of_bonding": 3, "is_polar": false, "nearest_neighbours_Å": {"Pt–As": 2.54, "Ba–Pt": 3.4}, "neighbours": {"Ba": "10 Pt (2 at 3.40 and 8 at 3.66 Å) and 8 As at 3.41 Å", "Pt": "4 As at 2.54 Å, 1 Pt at 3.02 Å and 5 Ba (1 at 3.40 and 4 at 3.66 Å)", "As": "4 Pt at 2.54 Å and 4 Ba at 3.41 Å"}, "lowest_mixture_of_other_formulas": [{"formula": "BaPt4As6", "space_group": "C2/c", "share_of_atoms": 0.467, "formation_energy_eV_per_atom": -0.776, "structure_is_from": "the Materials Project"}, {"formula": "BaPtAs", "space_group": "P2_13", "share_of_atoms": 0.4, "formation_energy_eV_per_atom": -1.157, "structure_is_from": "the Materials Project"}, {"formula": "Ba2Pt8As", "space_group": "Amm2", "share_of_atoms": 0.133, "formation_energy_eV_per_atom": -0.677, "structure_is_by_analogy": true}], "energy_above_that_mixture_meV_per_atom": 79}, "structure": {"cell": {"a": 4.721, "c": 9.817}, "sites": [["Ba", "2a", 0, 0, 0], ["Pt", "4e", 0, 0, 0.346], ["As", "4d", 0, 0.5, 0.25]], "relaxed_in": "r²SCAN", "before_relaxation": {"source": "a calculated one from the Alexandria database", "space_group": "I4/mmm", "cell": {"a": 4.729, "c": 9.956}, "sites": [["Ba", "2a", 0, 0, 0], ["Pt", "4e", 0, 0, 0.3507], ["As", "4d", 0, 0.5, 0.25]]}}, "notes_on_the_results": {"notes": ["Through its 8 As, Ba shares faces with 2 Pt, edges with 12 Ba and 8 Pt, and corners with 8 Pt. Through its 4 As, Pt shares a face with 1 Ba, edges with 4 Ba and 4 Pt, and corners with 4 Ba and 4 Pt (Pt–As–Pt 136°).", "Another structure of this formula, one built by analogy with a form of BaPd₂As₂, in space group I4/mmm too but with its atoms arranged differently, lies 24 meV per atom below the crystal. That structure has a formation energy of −0.860 eV per atom and 21.1 Å³ per atom, and is listed with 10 atoms in its primitive cell. On its own mesh of k-points, that structure's gap is zero in r²SCAN.", "No lower state came from starting with parallel spins."]}, "run_times": {"relaxation_and_ground_state": ["The learned potential PET-MAD, first guess at the structure, which DFT may not use (5 atoms): 19 s on 4 vCPUs (Intel Xeon).", "Our DFT code, r²SCAN single point, 5 runs (5 atoms): from 8 s (75 k-points, spin-polarised) to 16 s (864 k-points) on 4 vCPUs (Intel Xeon), summing to 56 s.", "Our DFT code, r²SCAN relaxation (5 atoms, 400 k-points, 5 steps): 14 s on 4 vCPUs (Intel Xeon).", "Our DFT code, r²SCAN single point with band energies (5 atoms, 400 k-points, bands at 199 k-points): 23 s on 4 vCPUs (Intel Xeon).", "Our DFT code, r²SCAN single point with density of states (5 atoms, 6×6×6 k-mesh, 12×12×12 k-mesh for the density of states): 13 s on 4 vCPUs (Intel Xeon).", "Our DFT code, r²SCAN+SOC single point with density of states (5 atoms, 6×6×6 k-mesh, 12×12×12 k-mesh for the density of states): 19 s on 16 vCPUs (Intel Xeon).", "Together these used 13 vCPU-minutes."]}}